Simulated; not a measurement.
{"material": "amorphous B₆₈H₁₂C₁₁N₉ at 2.025 g/cm³", "family": "covalent amorphous films", "design": {"base": "B", "second": "N", "second_percent": 9, "third": "H", "third_percent": 12, "fourth": "C", "fourth_percent": 11, "packing": 78}, "nominal_atomic_percent": {"B": 68.0, "C": 11.0, "H": 12.0, "N": 9.0}, "method": "One cell of this glass, which learned potentials quenched from the melt and DFT then relaxed. One cell's values scatter about the glass's. Springs hindered gas molecules from forming while it was hot, and where there is Si they also hinder any O from bonding to C or H. The density is an input. So fast a quench leaves far more dangling bonds than a real film has, and the composition may really crystallise or unmix. VASP then calculated the cells in r²SCAN+rVV10 at one k-point, without spin. A cell counts as relaxed if no force is over 0.15 eV/Å. A learned potential proposes how the ions follow a strain or a field, and directions in which it slides are pinned. That can leave one cell's modulus a fifth too high. The moduli are Voigt's averages, an upper bound. Neighbours are counted within 0.4 Å of the sum of their covalent radii but not across four-membered rings, and their means are over the atoms other than hydrogen. The mean bond length averages each kind of bond's median, and leaves out bonds to hydrogen. The formation energy is from the elements' crystals and molecules, whose runs had their own cutoff and k-meshes, with no correction. The electrons' responses are plain r²SCAN's. The spectrum is of independent electrons on a finer mesh, with the empty bands raised by HSE06's shift. The index is at 633 nm, from ε∞ in a finite field, with that spectrum's dispersion. A defect's absorption can pull a cell's index below √ε∞.", "check_against_measurements": {"summary": "Against measurements on deposited films, at their measured densities, this method's mean error, and its root-mean-square error in a change, were: Young's modulus 15% high and 31% (9 cases, and 4 with no value); index 31% high and 76% (10 cases, and 7 with no value); dielectric constant κ 4% low and 23% (13 cases, and 1 with no value). Over amorphous materials of all sorts, they were 1% high and 2% for 50 bond lengths, and 1% high and 13% for 53 coordination numbers. The index did no better than predicting no change. No formation energy or thermal conductivity was compared.", "properties": {"Young's modulus": {"bar": "missed, with an error in a change of 31%, against a bar of 22% and 143% for predicting no change", "least_change_taken_as_resolved": "37%"}, "dielectric constant κ": {"bar": "missed, with an error in a change of 23%, against a bar of 15% and 40% for predicting no change", "least_change_taken_as_resolved": "27%"}, "mean bond length": {"bar": "missed, with an error in a change of 2.7% among films, against a bar of 2% and 22% for predicting no change", "least_change_taken_as_resolved": "4%"}, "mean coordination number": {"bar": "missed, with an error in a change of 13% (15% among films), against a bar of 10% and 69% for predicting no change", "least_change_taken_as_resolved": "17%"}}, "failed": {"refractive index": "an error in a change of 76%, against a bar of 3.5% and 18% for predicting no change"}}, "atoms_in_the_cell": {"B": 75, "C": 12, "H": 13, "N": 10}, "density_g_per_cm3": 2.025, "youngs_modulus_gpa": 209.073, "mean_coordination": 4.701, "mean_bond_length_angstrom": 1.702, "formation_energy_ev_per_atom": 0.043, "pressure_gpa": -0.725, "bulk_modulus_gpa": 123.543, "shear_modulus_gpa": 85.83, "failures": [], "structure_from_the_learned_potential": {"cubic_cell_side_angstrom": 9.686, "positions_angstrom": {"B": [[6.789, 3.46, 7.459], [6.28, 1.943, 9.338], [3.446, 3.713, 2.378], [0.947, 9.141, 2.417], [3.528, 5.336, 2.754], [7.597, 6.852, 0.279], [2.43, 4.481, 7.488], [8.784, 6.819, 1.481], [6.726, 2.323, 4.914], [7.5, 3.822, 5.34], [7.976, 2.742, 3.809], [4.796, 0.08, 8.781], [2.245, 0.497, 2.658], [3.35, 7.151, 3.026], [9.063, 5.512, 2.877], [1.477, 3.233, 6.459], [3.103, 5.959, 4.272], [6.944, 9.332, 0.621], [2.346, 1.439, 4.092], [6.233, 2.706, 3.343], [2.756, 9.569, 4.613], [2.819, 8.782, 7.554], [6.142, 8.076, 8.387], [2.656, 9.543, 0.259], [2.967, 6.56, 5.87], [1.185, 3.93, 4.718], [5.826, 3.461, 1.756], [6.292, 0.966, 7.034], [4.715, 0.58, 1.596], [0.783, 6.829, 0.61], [0.256, 6.256, 5.877], [7.651, 4.337, 0.174], [6.613, 8.908, 2.98], [3.22, 2.998, 6.71], [0.992, 4.788, 6.293], [4.344, 4.438, 6.935], [3.698, 2.507, 3.751], [9.061, 8.51, 2.157], [0.041, 5.407, 1.29], [6.096, 4.411, 3.18], [7.864, 4.495, 3.582], [4.317, 6.445, 1.452], [1.404, 8.47, 0.852], [2.832, 4.258, 4.016], [6.401, 6.566, 4.416], [0.328, 4.091, 8.717], [1.511, 5.638, 4.827], [9.6, 3.455, 7.226], [1.056, 7.831, 9.0], [2.194, 8.417, 3.368], [4.1, 3.592, 5.255], [1.425, 7.534, 6.37], [4.083, 8.699, 3.747], [9.142, 5.17, 7.053], [5.706, 3.755, 4.747], [9.361, 2.192, 2.977], [0.484, 8.027, 3.662], [5.046, 1.569, 3.023], [2.614, 7.216, 1.048], [8.364, 1.152, 2.376], [9.668, 7.873, 5.43], [8.497, 7.138, 3.205], [1.428, 8.693, 5.018], [9.508, 3.715, 3.642], [4.163, 7.244, 4.722], [3.116, 8.339, 5.867], [1.197, 0.704, 5.023], [3.668, 2.11, 1.952], [6.094, 5.611, 8.352], [4.036, 6.451, 8.306], [0.154, 6.468, 4.15], [2.527, 2.855, 5.063], [0.82, 1.069, 3.315], [4.86, 4.8, 2.023], [1.995, 5.696, 0.082]], "C": [[3.119, 0.737, 1.407], [5.185, 9.6, 3.024], [6.696, 5.056, 4.527], [8.139, 3.918, 6.769], [7.065, 7.6, 3.631], [1.817, 4.383, 8.964], [7.806, 9.514, 1.961], [3.426, 6.45, 0.052], [5.654, 0.592, 0.277], [3.418, 5.702, 7.099], [6.833, 3.074, 0.606], [8.503, 8.656, 6.115]], "H": [[9.382, 3.417, 0.904], [8.239, 9.529, 5.532], [2.279, 3.548, 9.51], [7.592, 2.463, 1.143], [8.813, 9.004, 7.103], [5.257, 7.17, 1.472], [9.089, 5.866, 8.03], [0.791, 1.056, 6.077], [6.111, 0.334, 5.056], [5.087, 8.937, 6.851], [7.618, 8.036, 6.232], [5.313, 6.872, 5.162], [3.587, 1.978, 7.202]], "N": [[7.127, 5.603, 9.38], [5.449, 6.89, 8.07], [5.671, 4.42, 7.647], [6.525, 2.051, 7.924], [6.366, 1.113, 5.653], [9.173, 4.284, 0.375], [7.093, 8.14, 9.462], [5.672, 9.334, 7.595], [3.403, 9.465, 8.688], [1.542, 8.111, 7.739]]}}, "structure_relaxed_by_dft": {"cubic_cell_side_angstrom": 9.686, "positions_angstrom": {"B": [[6.749, 3.474, 7.532], [6.27, 1.929, 9.362], [3.473, 3.62, 2.345], [0.919, 9.141, 2.432], [3.555, 5.285, 2.716], [7.614, 6.855, 0.238], [2.445, 4.457, 7.499], [8.789, 6.782, 1.423], [6.746, 2.341, 4.906], [7.457, 3.84, 5.413], [8.015, 2.795, 3.889], [4.786, 0.065, 8.798], [2.275, 0.44, 2.714], [3.296, 7.104, 2.971], [9.047, 5.483, 2.833], [1.491, 3.3, 6.449], [3.176, 5.904, 4.252], [6.927, 9.311, 0.577], [2.362, 1.438, 4.101], [6.185, 2.782, 3.357], [2.721, 9.517, 4.537], [2.872, 8.765, 7.52], [6.145, 8.071, 8.351], [2.64, 9.443, 0.285], [3.003, 6.563, 5.816], [1.216, 3.977, 4.654], [5.883, 3.502, 1.75], [6.275, 0.986, 7.04], [4.73, 0.603, 1.634], [0.753, 6.787, 0.571], [0.21, 6.258, 5.826], [7.669, 4.34, 0.147], [6.632, 8.914, 2.976], [3.22, 3.016, 6.724], [0.945, 4.805, 6.305], [4.299, 4.446, 6.981], [3.698, 2.57, 3.768], [9.085, 8.49, 2.022], [0.091, 5.369, 1.277], [6.019, 4.473, 3.216], [7.896, 4.495, 3.617], [4.173, 6.427, 1.444], [1.256, 8.454, 0.818], [2.809, 4.199, 3.882], [6.407, 6.596, 4.429], [0.35, 3.988, 8.777], [1.515, 5.695, 4.821], [9.573, 3.503, 7.264], [1.075, 7.789, 8.921], [2.127, 8.329, 3.346], [4.116, 3.635, 5.277], [1.459, 7.536, 6.281], [4.218, 8.771, 3.977], [9.066, 5.225, 7.042], [5.718, 3.757, 4.795], [9.32, 2.186, 2.94], [0.426, 8.017, 3.611], [5.032, 1.605, 2.989], [2.572, 7.338, 1.001], [8.393, 1.109, 2.302], [9.619, 7.871, 5.51], [8.507, 7.127, 3.13], [1.284, 8.749, 4.92], [9.554, 3.706, 3.568], [4.301, 7.21, 4.708], [3.285, 8.342, 5.808], [1.253, 0.756, 5.102], [3.66, 2.031, 1.847], [6.065, 5.617, 8.38], [3.99, 6.51, 8.284], [0.13, 6.492, 4.113], [2.529, 2.845, 5.083], [0.76, 1.052, 3.374], [4.877, 4.765, 1.991], [1.969, 5.691, 0.028]], "C": [[3.083, 0.659, 1.415], [5.235, 9.616, 3.11], [6.723, 5.073, 4.536], [8.095, 3.941, 6.828], [7.103, 7.605, 3.622], [1.848, 4.329, 8.985], [7.808, 9.487, 1.883], [3.352, 6.499, 0.02], [5.642, 0.57, 0.295], [3.393, 5.723, 7.094], [6.851, 3.07, 0.597], [8.498, 8.684, 6.226]], "H": [[9.342, 3.383, 0.951], [8.279, 9.607, 5.696], [2.367, 3.542, 9.556], [7.625, 2.425, 1.083], [8.83, 8.962, 7.235], [5.154, 7.115, 1.576], [9.017, 6.015, 7.948], [0.92, 1.054, 6.206], [6.202, 0.329, 5.063], [5.054, 8.988, 6.852], [7.581, 8.096, 6.309], [5.411, 6.874, 5.303], [3.643, 1.998, 7.195]], "N": [[7.13, 5.601, 9.366], [5.41, 6.906, 8.101], [5.623, 4.426, 7.702], [6.475, 2.061, 7.948], [6.38, 1.132, 5.658], [9.19, 4.242, 0.384], [7.121, 8.144, 9.402], [5.656, 9.354, 7.603], [3.402, 9.413, 8.699], [1.601, 8.069, 7.663]]}}, "run_times": ["melt and quenches on learned NEPs in LAMMPS, and an anneal on PET-MAD-S 1.6, 6 runs (106 to 110 atoms): 5,816 to 6,937 s each on 4 vCPUs (AMD EPYC).", "r²SCAN+rVV10 relaxation in VASP, 6 runs (106 to 110 atoms): 526 to 1,326 s each on 16 vCPUs (AMD EPYC, Intel Xeon).", "r²SCAN response to a field in VASP, 4 runs (106 to 110 atoms): 866 to 1,137 s each on 16 vCPUs (AMD EPYC).", "r²SCAN+rVV10 force constants in VASP, 4 runs (106 to 110 atoms): 509 to 651 s each on 16 vCPUs (AMD EPYC).", "r²SCAN+rVV10 elastic constants in VASP, 6 runs (106 to 110 atoms): 669 to 1,182 s each on 16 vCPUs (AMD EPYC, Intel Xeon).", "HSE06 levels in VASP, 4 runs (106 to 110 atoms): 73 to 122 s each on 16 vCPUs (AMD EPYC).", "r²SCAN optical spectrum in VASP, 4 runs (106 to 110 atoms): 195 to 362 s each on 16 vCPUs (AMD EPYC, Intel Xeon)."]}